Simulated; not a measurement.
{"formula": "NaWO2(PO4)", "space_group": "P2_1/c", "property": "orbital make-up of the electronic states", "method": {"name": "r²SCAN, with Löwdin's projections of the states", "program": "our DFT code", "known_error": "In our tests on 61 crystals, our DFT code and VASP agreed within 0.05 eV on a centre and 1 point on a share nine times in ten, but another choice of orbitals often changes a share by 10 to 60% of itself, and typically moves a centre by 0.1 eV, or by 0.3 for an early metal's d and 0.7 for a metal's p."}, "notes": ["Our DFT code projects the states on free atoms' orbitals, made orthogonal by Löwdin's method, and our own script averages over energy, so counts and shares are approximate.", "A shell's centre is the mean energy of the middle 80% of its filled states, over all its element's atoms, and its marks are the means around their 10% and 90% points. Its count includes its share of the bonds, so a formally empty shell has one too.", "What a shell has below the lowest energy that is counted, as in the 2s bands of N, O and F, is left out, so its count can be short.", "Energies are from the valence-band top, and states are counted down to −12 eV. A shell may have gaps between its marks, so its centre is a mean and needn't be a level. Weight in a distant band can pull a mark far out, and the centre too.", "The shares of the highest filled and the lowest empty state are means over any states that are degenerate with them. Those within 0.3 eV can differ, since a flatter band nearby can outweigh that state.", "The rest of the states lies in shells that aren't named, such as most elements' outer s, or in no orbital, as between the atoms. Most metals' empty p shells aren't projected on, so their neighbours' counts and shares take in part of that weight.", "These states are calculated without spin–orbit coupling, which would split W 5d.", "The remaining notes are on the crystal's structure and ground state.", "In a wide-gap oxide of Ti, V, Nb, Ta, Mo or W, the gap in r²SCAN is typically 0 to 15% below the measured edge of absorption, by our tests."], "values": {"filled_shells": {"W 5d": {"electrons_per_atom": 3.1, "centre_eV": -3.86, "lower_mark_eV": -6.6, "upper_mark_eV": -1.9}, "P 3p": {"electrons_per_atom": 1.0, "centre_eV": -5.23, "lower_mark_eV": -6.6, "upper_mark_eV": -2.3}, "O 2p": {"electrons_per_atom": 4.9, "centre_eV": -2.51, "lower_mark_eV": -6.2, "upper_mark_eV": -0.4}}, "shares_within_0.3_eV_of_the_valence_band_top_percent": {"O 2p": 99, "the rest": 1}, "shares_within_0.3_eV_of_the_conduction_band_bottom_percent": {"W 5d": 64, "O 2p": 27, "P 3p": 2, "the rest": 7}, "shares_of_the_highest_filled_state_percent": {"O 2p": 99, "the rest": 1}, "shares_of_the_lowest_empty_state_percent": {"W 5d": 64, "O 2p": 25, "P 3p": 2, "the rest": 9}}, "structure": {"cell": {"a": 6.352, "b": 11.953, "c": 13.501, "beta": 116.64}, "sites": [["Na", "4e", 0.0759, 0.2075, 0.1197], ["Na", "4e", 0.3858, 0.6808, 0.8512], ["W", "4e", 0.142, 0.1027, 0.8869], ["W", "4e", 0.384, 0.605, 0.1314], ["P", "4e", 0.1849, 0.1133, 0.4359], ["P", "4e", 0.3656, 0.5415, 0.6227], ["O", "4e", 0.0208, 0.1672, 0.757], ["O", "4e", 0.0746, 0.5772, 0.1267], ["O", "4e", 0.0974, 0.5381, 0.3577], ["O", "4e", 0.147, 0.6174, 0.5904], ["O", "4e", 0.2078, 0.2369, 0.4687], ["O", "4e", 0.2768, 0.6784, 0.0073], ["O", "4e", 0.295, 0.0699, 0.0619], ["O", "4e", 0.294, 0.0891, 0.3565], ["O", "4e", 0.3172, 0.0487, 0.543], ["O", "4e", 0.4698, 0.1073, 0.9132], ["O", "4e", 0.4709, 0.7074, 0.2332], ["O", "4e", 0.4866, 0.5245, 0.7476]], "relaxed_in": "r²SCAN", "starting_structure": "a calculated one from the Materials Project"}, "ground_state": {"method": "r²SCAN", "program": "our DFT code", "energy_above_hull_meV_per_atom": 0, "magnetic_order": "none"}, "run_times": {"this_property": ["Our DFT code, r²SCAN single point with density of states (72 atoms, 36 k-points, 225-point k-mesh for the density of states): 4.6 min on 16 vCPUs (Intel Xeon)."]}}